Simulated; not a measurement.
{"formula": "NaInSiF6", "space_group": "P312", "property": "refractive index and optical absorption", "method": {"name": "r²SCAN by independent particles, moved to HSE06's gap, without excitons, local fields, phonons or spin–orbit coupling", "program": "dft", "known_error": "In our tests on 54 crystals with direct gaps over 1.2 eV, it missed the refractive index measured below the gap by 3% on average, while Abbe numbers were about a quarter too high, and absorption near the edge was often only half the measured."}, "notes": ["The onsets rest on HSE06's gap, which is too narrow in such halides, and leave out excitons, which lower a real edge and so take back part of that error. In our tests on five, that gap lay from 1.5 eV under the measured edge of absorption to 0.3 above it.", "The remaining notes are on the crystal's structure and ground state.", "The gap of a halide in r²SCAN is typically 25 to 35% too narrow, by our tests."], "structure": {"cell": {"a": 5.485, "c": 5.573}, "sites": [["Na", "1a", 0, 0, 0], ["In", "1d", "1/3", "2/3", 0.5], ["Si", "1e", "2/3", "1/3", 0], ["F", "6l", 0.4096, 0.0831, 0.825]], "relaxed_in": "r²SCAN", "starting_structure": "a calculated one from the Alexandria database"}, "values": {"refractive_index_at_long_wavelengths": 1.51, "electronic_permittivity": 2.27, "refractive_index_at_589_nm": 1.53, "refractive_index_at_589_nm_by_polarisation": {"across c": 1.54, "along c": 1.52}, "birefringence_at_long_wavelengths": 0.012, "birefringence_at_589_nm": 0.017, "abbe_number": 28, "onset_of_direct_absorption_at_1_per_μm_eV": 5.46, "onset_above_band_gap_eV": 0.17, "onset_of_direct_absorption_at_10_per_μm_eV": 5.49, "direct_absorption_at_589_nm_per_μm": 0, "efficiency_of_an_ideal_solar_cell_0.5_μm_thick_by_direct_absorption_percent": 0.0}, "ground_state": {"method": "r²SCAN", "program": "dft", "energy_above_hull_meV_per_atom": 35, "magnetic_order": "none"}, "notes_on_the_results": {"notes": ["Every transition is moved up by 0.71 eV, which makes the least direct gap 5.46 eV, as in HSE06. The band gap in HSE06 is 5.30 eV, and without phonons nothing is absorbed between the two.", "The transition across r²SCAN's least direct gap, at M, is allowed: its Kane energy 2|p|²/m is 2.63 eV, as a mean over polarisations (3.9 across c and 0.00 along c).", "Some polarisation reaches 1 per μm at 5.46 eV, and at 5.73 eV all of them do, a spread of 0.26 eV. By axis, it is first reached at 5.46 eV across c and 5.73 eV along c.", "Up to 12 eV, the mean ε₂, smoothed by 0.1 eV, has peaks of 3.2 at 6.0 eV, 4.0 at 6.9 eV, 0.96 at 9.3 eV and 0.93 at 10.2 eV."]}, "run_times": {"this_property": ["HSE06 single point with band energies (9 atoms, 4×4×4 k-mesh, bands at 1 k-point): 16 s on 16 vCPUs (Intel Xeon).", "r²SCAN single point with independent-particle optics (9 atoms, 5×5×5 k-mesh, 65 bands, k·p interpolation between the k-points): 63 s on 4 vCPUs (Intel Xeon).", "r²SCAN single point with independent-particle optics (9 atoms, 5×5×5 k-mesh, 1 k-point for the optics, 19 empty bands): 24 s on 4 vCPUs (Intel Xeon).", "Together these used 10 vCPU-minutes."]}}